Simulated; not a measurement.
{"formula": "C2H3Cd2N3O5S", "space_group": "C2/c", "property": "effective masses", "method": {"name": "r²SCAN+rVV10 without spin–orbit coupling or phonons, as the bare bands' conductivity masses, averaged over each edge's carriers at 300 K", "program": "The DFT code and BoltzTraP2 26.3.1", "known_error": "We have no test on bands as narrow as its holes', whose masses depend strongly on the functional, and whose real carriers often hop as small polarons, while in our tests the electrons' masses of 12 semiconductors were 8% off HSE06's."}, "notes": ["A carrier's mass is the harmonic mean over directions.", "The distance to the next band is the least at one k-point, among the states within 0.1 eV of the edge.", "Coordinates of k are in the reciprocal axes of the conventional cell.", "The remaining notes are on the crystal's structure and ground state.", "The gap in r²SCAN+rVV10 is typically 20 to 30% too narrow, by our tests."], "caution": "Some of these results are doubtful; see the notes after them.", "structure": {"cell": {"a": 18.798, "b": 6.75, "c": 12.199, "beta": 110.74}, "sites": [["Cd", "8f", 0.0417, 0.1477, 0.3988], ["Cd", "8f", 0.1083, 0.4881, 0.7151], ["C", "8f", 0.221, 0.0668, 0.5571], ["C", "8f", 0.2285, 0.1617, 0.7252], ["O", "8f", 0.0186, 0.1703, 0.9555], ["O", "8f", 0.0213, 0.4966, 0.3862], ["O", "8f", 0.0738, 0.1914, 0.2386], ["O", "8f", 0.1032, 0.2519, 0.853], ["O", "8f", 0.1292, 0.381, 0.0488], ["N", "8f", 0.1545, 0.1488, 0.5453], ["N", "8f", 0.1593, 0.2102, 0.6545], ["N", "8f", 0.2304, 0.427, 0.3313], ["H", "8f", 0.1086, 0.0919, 0.231], ["H", "8f", 0.2339, 0.002, 0.4854], ["H", "8f", 0.25, 0.1927, 0.8179], ["S", "8f", 0.0696, 0.3261, 0.9378]], "relaxed_in": "r²SCAN+rVV10", "starting_structure": "a measured one from the Crystallography Open Database"}, "values": {"electron_mass_mₑ": 0.6, "electron_masses_by_direction_mₑ": {"at 20° from the normal to the ab plane": 0.56, "along b": 0.61, "at 20° from a": 0.63}, "electron_density_of_states_mass_mₑ": 0.59, "effective_density_of_conduction_states_at_300_K_per_cm3": 1.1e+19, "conduction_bottom_at": "Γ", "distance_to_the_next_conduction_band_eV": 0.81, "hole_mass_mₑ": 9.4, "hole_masses_by_direction_mₑ": {"at 9° from a": 6.2, "along b": 7.8, "at 9° from the normal to the ab plane": 34}, "hole_density_of_states_mass_mₑ": 10, "effective_density_of_valence_states_at_300_K_per_cm3": 8.5e+20, "valence_top_at": "zone-boundary point k = (0.5, 0.5, 0)", "distance_to_the_next_valence_band_eV": 0.0}, "ground_state": {"method": "r²SCAN+rVV10", "program": "dft", "energy_above_hull_meV_per_atom": 175, "magnetic_order": "none"}, "notes_on_the_results": {"notes": ["HSE06 puts the valence top at Γ, so the holes' masses may differ from these."]}, "run_times": {"this_property": ["r²SCAN+rVV10 single point with band energies, 6 runs (64 atoms, 16 k-points): from 21 s (bands at 23 k-points) to 2.7 min (bands at 320 k-points) on 16 vCPUs (AMD EPYC), summing to 7.6 min.", "BoltzTraP2, band interpolation and Boltzmann transport (64 atoms, 11 bands, 451 irreducible k-points): 13 s on 4 vCPUs (AMD EPYC).", "Together these used 2.0 vCPU-hours."]}}